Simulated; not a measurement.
{"formula": "OsB2", "space_group": "Pmmn", "property": "the elastic constants, and the bulk, shear and Young's moduli, in a hybrid", "method": {"name": "small strains in a hybrid, starting from the crystal as relaxed in PBE0", "program": "dft", "run_in": "PBE0", "as_run": ["The DFT code strained the relaxed crystal in PBE0. Its stresses are corrected for a coarse k-mesh by runs of r²SCAN. r²SCAN has next to no gap there, so a second coarse mesh checks that correction. With unscreened exchange a metal's shear constants may be further off."], "in_general": "The crystal is strained slightly along each independent direction, in the hybrid that relaxed it and its own magnetic order. Each cell's atoms are relaxed on a coarse k-mesh, and r²SCAN's change of stress on a fine one corrects for that, except in a magnetic or correlated insulator, or where a strain nearly closes r²SCAN's gap. The moduli are Hill's means at 0 K. The DFT code relaxes the crystal and each strained cell's atoms, and gives the stresses. Our own scripts combine them and fit the constants.", "caveats": ["Those differ slightly, which adds to the error of any difference between the runs, and can by itself fail a check."]}, "caution": "Some of these results are doubtful; see the notes after them.", "structure": {"origin_choice": 2, "cell": {"a": 2.853, "b": 4.668, "c": 4.071}, "sites": [["Os", "2a", 0.25, 0.25, 0.1564], ["B", "4e", 0.25, 0.0556, 0.6392]], "relaxed_in": "PBE0", "starting_structure": "a measured one from the Crystallography Open Database"}, "values": {"bulk_modulus_in_GPa": 341, "shear_modulus_in_GPa": 183, "Young's_modulus_in_GPa": 466}, "notes_on_the_results": {"notes": ["The DFT code strained the relaxed crystal in PBE0. Its stresses are corrected for a coarse k-mesh by runs of r²SCAN. r²SCAN has next to no gap there, so a second coarse mesh checks that correction. With unscreened exchange a metal's shear constants may be further off.", "Elastic constants in GPa (atoms relaxed under strains of about 2%, x along a and y in the plane of a and b): C₁₁ = 625, C₁₂ = 179, C₁₃ = 126, C₂₂ = 640, C₂₃ = 194, C₃₃ = 821, C₄₄ = 211, C₅₅ = 71.2, C₆₆ = 217.", "A polycrystal, by Hill's mean: bulk modulus 341 GPa, shear modulus 183 GPa, Young's modulus 466 GPa, Poisson's ratio 0.27.", "A strain moves atoms by up to 0.06 Å, so a constant may depend on the strain's size.", "With 350 k-points on the coarse mesh in place of 250, the bulk and shear moduli are 340 and 180 GPa, and single strains' stiffnesses move by up to 5%.", "Held at PBE0's lattice and not its own, and with its atoms relaxed, r²SCAN gives a bulk modulus of 341 GPa and a shear modulus of 188 GPa."], "on_the_method": {"caveats": ["With 350 k-points on the coarse mesh in place of 250, the bulk and shear moduli are 340 and 180 GPa, and single strains' stiffnesses move by up to 5%."]}}, "run_times": {"this_calculation": ["r²SCAN relaxation in a fixed cell for the elastic constants, 7 runs (6 atoms, 6,120 k-points): from 21 s (4 steps) to 99 s (6 steps) on 16 vCPUs (AMD EPYC), summing to 6.2 min.", "PBE0 relaxation in a fixed cell for the elastic constants, 6 runs (6 atoms, 250 k-points): from 70 s (3 steps) to 1.7 min (6 steps) on 16 vCPUs, summing to 8.5 min.", "r²SCAN single point for the elastic constants, 12 runs (6 atoms): from 4 s (250 k-points) to 7 s (350 k-points) on 4 vCPUs (AMD EPYC), summing to 65 s.", "r²SCAN single point for the elastic constants, 6 runs (6 atoms, 6,120 k-points): 8 to 20 s each on 16 vCPUs, summing to 86 s.", "PBE0 single point for the elastic constants, 6 runs (6 atoms, 350 k-points): 28 to 44 s each on 16 vCPUs, summing to 3.2 min.", "Together these used 5.2 vCPU-hours."]}}